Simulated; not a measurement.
{"formula": "Ba3Cr2MoO9", "space_group": "P6_3/mmc", "property": "altermagnetism and spin splitting", "method": {"name": "r²SCAN+U (U = 1 eV on Cr and 2.7 eV on Mo)", "program": "dft", "known_error": "Its classing of a given order agreed with a second analysis for all 137 antiferromagnets in our tests, so it is as sure as the calculated order and structure."}, "notes": ["These values belong to the calculated collinear order, which may well not be the real one, and another order would have others.", "The remaining notes are on the crystal's structure and ground state.", "In our tests on oxides, the gap in r²SCAN with a U missed measured ones by 0.5 eV on average, and was about as often too wide as too narrow.", "r²SCAN+U can choose the wrong magnetic order, or give one to a crystal that really has none."], "values": {"is_altermagnet": false, "largest_spin_moment_within_a_sphere_μB": 2.3, "best_other_order_less_best_altermagnet_meV_per_magnetic_atom": -20}, "structure": {"cell": {"a": 5.702, "c": 13.992}, "sites": [["Ba", "2b", 0, 0, 0.25], ["Ba", "4f", "1/3", "2/3", 0.1007], ["Cr", "4f", "1/3", "2/3", 0.6597], ["Mo", "2a", 0, 0, 0], ["O", "6h", 0.5162, 0.0324, 0.25], ["O", "12k", 0.1608, 0.3216, 0.5783]], "relaxed_in": "r²SCAN+U (U = 1 eV on Cr and 2.7 eV on Mo)", "starting_structure": "a calculated one from the Materials Project"}, "ground_state": {"method": "r²SCAN+U", "program": "dft", "energy_above_hull_meV_per_atom": 0, "magnetic_order": "antiferromagnetic"}, "notes_on_the_results": {"notes": ["In the calculated order, spins are opposed in all of the Cr–Cr pairs at 2.53 Å. The real crystal's pattern can be another.", "It isn't an altermagnet, since a translation takes one spin's atoms to the other's, which makes the two spins' bands the same at every k-point. Of the orders that were searched, the best altermagnet lies 20 meV per Cr higher. That compares the best order of each sort on the structure and k-points of the search's rougher runs, and so leaves out what each gains by relaxing."]}}